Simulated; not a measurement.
{"formula": "NiPdAlF6", "space_group": "C2/c", "property": "orbital make-up of the electronic states", "method": {"name": "r²SCAN+U (U = 2.4 eV on Ni), with Löwdin's projections of the states", "program": "our DFT code", "known_error": "In our tests on eleven compounds of Cr to Ni, VASP's U, which acts on other orbitals than our DFT code's, gave the d states 1 to 9 points more of the valence edge, in one made the lowest empty state another band's, and moved the d states' centre up by up to 0.4 eV and the anion's p down by up to 0.6 in the five where those were compared, while another choice of orbitals often changes a share by 10 to 60% of itself."}, "notes": ["Our DFT code projects the states on free atoms' orbitals, made orthogonal by Löwdin's method, and our own script averages over energy, so counts and shares are approximate.", "A shell's centre is the mean energy of the middle 80% of its filled states, over all its element's atoms, and its marks are the means around their 10% and 90% points. Its count includes its share of the bonds, so a formally empty shell has one too.", "What a shell has below the lowest energy that is counted, as in the 2s bands of N, O and F, is left out, so its count can be short.", "Energies are from the valence-band top, and states are counted down to −12 eV. A shell may have gaps between its marks, so its centre is a mean and needn't be a level. Weight in a distant band can pull a mark far out, and the centre too.", "The U lowers the filled states of the shell that it acts on and raises the empty ones, so these figures depend on its size.", "The shares of the highest filled and the lowest empty state are means over any states that are degenerate with them. Those within 0.3 eV can differ, since a flatter band nearby can outweigh that state.", "The rest of the states lies in shells that aren't named, such as most elements' outer s, or in no orbital, as between the atoms. Most metals' empty p shells aren't projected on, so their neighbours' counts and shares take in part of that weight.", "The remaining notes are on the crystal's structure and ground state.", "r²SCAN+U can choose the wrong magnetic order, or give one to a crystal that really has none."], "caution": "The crystal's structure or ground state is in some doubt; see the notes after the results.", "structure": {"cell": {"a": 5.111, "b": 8.846, "c": 10.291, "beta": 95.31}, "sites": [["Ni", "4e", 0, 0.3721, 0.25], ["Pd", "4a", 0, 0, 0], ["Al", "4e", 0, 0.7072, 0.25], ["F", "8f", 0.1493, 0.4464, 0.8495], ["F", "8f", 0.18, 0.1496, 0.8514], ["F", "8f", 0.2273, 0.2197, 0.3465]], "relaxed_in": "r²SCAN+U (U = 2.4 eV on Ni)", "starting_structure": "a calculated one from the Alexandria database"}, "values": {"filled_shells": {"Ni 3d": {"electrons_per_atom": 8.2, "centre_eV": -4.73, "lower_mark_eV": -7.9, "upper_mark_eV": -3.5}, "Pd 4d": {"electrons_per_atom": 9.0, "centre_eV": -0.99, "lower_mark_eV": -2.5, "upper_mark_eV": -0.3}, "Al 3p": {"electrons_per_atom": 0.5, "centre_eV": -7.56, "lower_mark_eV": -8.3, "upper_mark_eV": -5.4}, "F 2p": {"electrons_per_atom": 5.7, "centre_eV": -6.36, "lower_mark_eV": -8.2, "upper_mark_eV": -4.6}}, "shares_within_0.3_eV_of_the_valence_band_top_percent": {"Pd 4d": 92, "F 2p": 4, "the rest": 4}, "shares_within_0.3_eV_of_the_conduction_band_bottom_percent": {"Pd 4d": 88, "F 2p": 8, "the rest": 3}, "shares_of_the_highest_filled_state_percent": {"Pd 4d": 91, "F 2p": 4, "the rest": 4}, "shares_of_the_lowest_empty_state_percent": {"Pd 4d": 88, "F 2p": 7, "Al 3p": 1, "the rest": 4}}, "ground_state": {"method": "r²SCAN+U", "program": "our DFT code", "energy_above_hull_meV_per_atom": 158, "magnetic_order": "antiferromagnetic", "kind_of_order_is_decided_in_this_method": false}, "notes_on_the_results": {"notes": ["The remaining notes are on the crystal's structure and ground state.", "The crystal's relaxation began in space group P-31c with 18 atoms in the primitive cell, and didn't keep that symmetry.", "The magnetic order is undecided, since the lowest states are too close to rank with confidence.", "The crystal has moments on Pd, which has no U, and in our tests on such compounds the gap in r²SCAN+U was typically a third of HSE06's."]}, "run_times": {"this_property": ["Our DFT code, r²SCAN+U single point with density of states (36 atoms, 45 k-points, 462-point k-mesh for the density of states, spin-polarised): 3.6 min on 16 vCPUs (AMD EPYC)."]}}